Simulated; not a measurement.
{"formula": "C4H16In2N2S7Sb2", "space_group": "C2/c", "property": "effective masses", "method": {"name": "r²SCAN+rVV10 without spin–orbit coupling or phonons, as the bare bands' conductivity masses, averaged over each edge's carriers at 300 K", "program": "The DFT code and BoltzTraP2 26.3.1", "known_error": "We have no test on bands as narrow as its holes', whose masses depend strongly on the functional, and whose real carriers often hop as small polarons, while in our tests the electrons' masses of 12 semiconductors were 8% off HSE06's."}, "notes": ["The layers lie in the bc plane.", "A carrier's mass is the harmonic mean over directions.", "The distance to the next band is the least at one k-point, among the states within 0.1 eV of the edge.", "Spin–orbit coupling on its heavy atoms can change the masses markedly.", "Values are capped at 50 mₑ. A heavier mass is only rough, and the interpolation's noise can make it far too light.", "Coordinates of k are in the reciprocal axes of the conventional cell.", "The remaining notes are on the crystal's structure and ground state.", "The gap in r²SCAN+rVV10 is typically 20 to 30% too narrow, by our tests."], "structure": {"cell": {"a": 19.388, "b": 6.973, "c": 16.691, "beta": 123.79}, "sites": [["N", "8f", 0.1914, 0.0756, 0.3499], ["H", "8f", 0.1303, 0.0627, 0.3292], ["H", "8f", 0.1623, 0.1458, 0.212], ["H", "8f", 0.1662, 0.3447, 0.2823], ["H", "8f", 0.1809, 0.1812, 0.7787], ["H", "8f", 0.2223, 0.2053, 0.9044], ["H", "8f", 0.2254, 0.1282, 0.419], ["H", "8f", 0.2147, 0.3935, 0.132], ["H", "8f", 0.2602, 0.2328, 0.3104], ["In", "8f", 0.0451, 0.2685, 0.8933], ["Sb", "8f", 0.0353, 0.2333, 0.4514], ["C", "8f", 0.1952, 0.2102, 0.2836], ["C", "8f", 0.2223, 0.1189, 0.8501], ["S", "4e", 0, 0.9299, 0.25], ["S", "8f", 0.0795, 0.365, 0.6096], ["S", "8f", 0.124, 0.4325, 0.4222], ["S", "8f", 0.1349, 0.034, 0.0211]], "relaxed_in": "r²SCAN+rVV10", "starting_structure": "a measured one from the Crystallography Open Database"}, "values": {"electron_mass_mₑ": 1.7, "electron_masses_by_direction_mₑ": {"at 15° from c": 1.1, "along b": 1.9, "at 15° from the normal to the bc plane": 3.6}, "electron_mass_within_layers_mₑ": 1.4, "electron_density_of_states_mass_mₑ": 4.0, "effective_density_of_conduction_states_at_300_K_per_cm3": 2e+20, "conduction_bottom_at": "zone-boundary point k = (0.5, 0.5, 0)", "distance_to_the_next_conduction_band_eV": 0.0, "hole_mass_mₑ": 3.2, "hole_masses_by_direction_mₑ": {"along b": 1.9, "along a": 2.4, "normal to the ab plane": "over 50"}, "hole_mass_within_layers_mₑ": 3.0, "hole_density_of_states_mass_mₑ": 6.8, "effective_density_of_valence_states_at_300_K_per_cm3": 4.4e+20, "valence_top_at": "near k = (0.76, 0.21, 0.11)", "distance_to_the_next_valence_band_eV": 0.0}, "ground_state": {"method": "r²SCAN+rVV10", "program": "dft", "energy_above_hull_meV_per_atom": 47, "magnetic_order": "none"}, "notes_on_the_results": {"notes": ["Holes, whose edge lies at a point near k = (0.76, 0.21, 0.11): 1.91 mₑ along b, 2.44 along a and 100 normal to the ab plane, with a harmonic mean of 3.19. Within the layers the mass runs from 1.91 mₑ along b to 7.26 along c, with a harmonic mean of 3.03. Their density-of-states mass, with all bands and valleys, is 6.79 mₑ. At the edge's own wavevector, the next band lies 0.06 eV lower. Among the states within 0.1 eV of the edge, that vertical distance falls to zero."]}, "run_times": {"this_property": ["r²SCAN+rVV10 single point with band energies, 7 runs (66 atoms, 15 k-points): from 9 s (bands at 1 k-point) to 1.8 min (bands at 320 k-points) on 16 vCPUs (AMD EPYC), summing to 7.2 min.", "BoltzTraP2, band interpolation and Boltzmann transport (66 atoms, 13 bands, 503 irreducible k-points): 23 s on 4 vCPUs (Intel Xeon).", "Together these used 1.9 vCPU-hours."]}}